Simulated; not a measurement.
{"formula": "Ag7Zn2Sn2", "space_group": "Cm", "property": "relaxed structure and formation energy", "method": {"name": "r²SCAN", "program": "dft", "known_error": "On alloys and other crystals with few anions or none in our tests, it missed measured formation enthalpies by 0.05 eV per atom and volumes by 1.5% on average. Its competing phases and elements may have used any of our builds. Put on one zero, their energies agreed within 0.13 meV per atom in nine of ten, but about one magnetic run in fifty ended in another state."}, "notes": ["A learned potential took the relaxation's first steps, and DFT finished it. No distortion of lower symmetry was looked for, except any that an order of spins or orbitals brings, so the crystal may be unstable against one.", "The values with spin–orbit coupling rest on a further run, with no atom moved. All the others leave it out.", "The hull is built from a list of measured and predicted phases of these elements, in the same method. Most of those were relaxed by a learned potential and then loosely by DFT, which in a few left the potential's cell as it was.", "In our tests the cohesive energies of 22 transition metals missed by 0.4 eV per atom on average, and a compound carries its elements' errors in proportion.", "The states at the Fermi level are averaged over about 0.1 eV.", "A label such as Ag1 counts that element's sites, in the structure's order.", "The formation energy is relative to fcc Ag, hcp Zn and grey Sn.", "Our list of phases has no other structure of this formula, so none was compared.", "r²SCAN puts grey tin, the reference for Sn, about 0.1 eV per atom too far below white tin, the metal (against the real difference in Mehl et al., arXiv:2010.07168). So a metal's formation energy can be about 0.1 eV too high for each Sn atom, as our fit to measured intermetallics also finds, with a wide scatter. That changes its energy above the hull only where elemental Sn is a competing phase."], "values": {"formation_energy_eV_per_atom": 0.062, "energy_above_hull_meV_per_atom": 83, "cohesive_energy_eV_per_atom": 2.62, "band_gap_eV": 0.0, "states_at_fermi_level_per_eV_per_atom": 0.23, "unenhanced_sommerfeld_coefficient_mJ_per_K2_per_mol_of_atoms": 0.54, "density_g_per_cm3": 9.25, "volume_Å3_per_atom": 18.33, "magnetic_order": "none", "formation_energy_with_spin_orbit_eV_per_atom": 0.063, "band_gap_with_spin_orbit_eV": 0.0, "states_at_fermi_level_with_spin_orbit_per_eV_per_atom": 0.23, "dimensions_of_bonding": 3, "is_polar": true, "nearest_neighbours_Å": {"Zn–Zn": 2.75, "Ag–Zn": 2.76, "Ag–Ag": 2.82, "Ag–Sn": 2.84}, "neighbours": {"Ag1": "6 Ag (2 at 2.82, 2 at 2.88 and 2 at 2.90 Å), 2 Sn at 2.84 Å and 2 Zn at 2.85 and 2.91 Å", "Ag2": "7 Ag at 2.82 to 3.20 Å, 1 Zn at 2.83 Å and 3 Sn (1 at 2.88, 1 at 2.94 and 1 at 3.04 Å)", "Ag3": "3 Zn (1 at 2.76, 1 at 2.86 and 1 at 2.88 Å), 5 Ag at 2.85 to 3.20 Å and 3 Sn (1 at 2.95, 1 at 2.97 and 1 at 3.02 Å)", "Ag4": "3 Zn (1 at 2.76, 1 at 2.80 and 1 at 2.83 Å), 6 Ag at 2.85 to 3.05 Å and 2 Sn at 2.93 and 2.95 Å", "Zn1": "1 Zn at 2.75 Å, 9 Ag at 2.80 to 2.86 Å and 2 Sn at 3.08 Å [cuboctahedron]", "Zn2": "1 Zn at 2.75 Å, 7 Ag (4 at 2.76, 2 at 2.88 and 1 at 2.91 Å) and 2 Sn at 2.88 Å", "Sn": "9 Ag at 2.84 to 3.04 Å and 2 Zn at 2.88 and 3.08 Å"}, "lowest_mixture_of_other_formulas": [{"formula": "Ag2Zn", "space_group": "P-62m", "share_of_atoms": 0.545, "formation_energy_eV_per_atom": -0.038, "structure_is_from": "Alexandria"}, {"formula": "Ag", "share_of_atoms": 0.273}, {"formula": "Sn", "share_of_atoms": 0.182}], "energy_above_that_mixture_meV_per_atom": 83}, "structure": {"cell": {"a": 8.241, "b": 11.096, "c": 4.856, "beta": 114.74}, "sites": [["Ag", "2a", 0, 0, 0], ["Ag", "4b", 0.0064, 0.1358, 0.5137], ["Ag", "4b", 0.1256, 0.3711, 0.2654], ["Ag", "4b", 0.3162, 0.1285, 0.3885], ["Zn", "2a", 0.3116, 0, 0.8821], ["Zn", "2a", 0.612, 0, 0.7697], ["Sn", "4b", 0.3111, 0.2778, 0.8884]], "relaxed_in": "r²SCAN", "before_relaxation": {"source": "a calculated one from the Alexandria database", "space_group": "Cm", "cell": {"a": 8.361, "b": 11.166, "c": 4.917, "beta": 114.73}, "sites": [["Ag", "2a", 0, 0, 0], ["Ag", "4b", 0.0061, 0.1362, 0.5132], ["Ag", "4b", 0.1251, 0.3705, 0.2654], ["Ag", "4b", 0.3156, 0.1293, 0.3893], ["Zn", "2a", 0.3092, 0, 0.884], ["Zn", "2a", 0.6101, 0, 0.7674], ["Sn", "4b", 0.3119, 0.277, 0.8893]]}}, "notes_on_the_results": {"notes": ["No lower state came from starting with parallel or opposed spins."]}, "run_times": {"relaxation_and_ground_state": ["The learned potential PET-MAD, first guess at the structure, which DFT may not use (11 atoms): 9 s on 4 vCPUs (AMD EPYC).", "r²SCAN single point, 4 runs (11 atoms): from 31 s (200 k-points, light settings) to 47 s (192 k-points, light settings) on 4 vCPUs (Intel Xeon), summing to 2.6 min.", "r²SCAN single point, 9 runs: from 10 s (11 atoms, 200 k-points, spin-polarised, light settings) to 54 s (22 atoms, 100 k-points, spin-polarised, light settings) on 16 vCPUs, summing to 4.2 min.", "r²SCAN relaxation, 2 runs (11 atoms): 14 s (200 k-points, 5 steps) and 56 s (490 k-points, 4 steps) on 16 vCPUs.", "r²SCAN single point with band energies (11 atoms, 224 k-points, bands at 348 k-points): 49 s on 16 vCPUs (Intel Xeon).", "r²SCAN single point with density of states (11 atoms, 90 k-points, 720-point k-mesh for the density of states): 22 s on 16 vCPUs (Intel Xeon).", "r²SCAN+SOC single point with density of states (11 atoms, 90 k-points, 720-point k-mesh for the density of states): 1.8 min on 16 vCPUs (Intel Xeon).", "Together these used 2.4 vCPU-hours."]}}